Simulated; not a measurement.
{"formula": "La3Ir2Sn4", "space_group": "C2/m", "property": "Bader charges", "method": {"name": "r²SCAN, with Bader's analysis of the density", "program": "our DFT code", "known_error": "In our tests on over 100 crystals, our DFT code's and VASP's mean charges of an element differed by 0.01 e in the median, and by about 0.3 e at most, in perchlorates, where our DFT code's match a calculation with all the electrons."}, "notes": ["Sites are numbered by element in the order of the structure's list, and are given only where an element's atoms differ by 0.05 e or more.", "A Bader charge is not an oxidation state: in a salt it's usually smaller, and in an alloy it also counts how the atoms share the space.", "Our own script averages the atoms' charges, and gives any maximum of the density on a bond between two like atoms of a non-metal or metalloid to those atoms.", "Electrons between the atoms, as in an electride, count as an atom's unless the density has a maximum there.", "The values leave out spin–orbit coupling."], "structure": {"cell": {"a": 11.909, "b": 4.627, "c": 8.937, "beta": 106.56}, "sites": [["La", "2a", 0, 0, 0], ["La", "4i", 0.3724, 0, 0.313], ["Ir", "4i", 0.2987, 0, 0.6214], ["Sn", "4i", 0.095, 0, 0.392], ["Sn", "4i", 0.2948, 0, 0.9206]], "relaxed_in": "r²SCAN", "starting_structure": "a calculated one from the Alexandria database"}, "values": {"mean_charges_e": {"La": 1.44, "Ir": -1.29, "Sn": -0.43}, "charges_of_unlike_sites_e": {"La1": 1.35, "La2": 1.48, "Sn1": -0.16, "Sn2": -0.71}, "mean_basin_volumes_Å3": {"La": 24.0, "Ir": 25.3, "Sn": 28.4}}, "ground_state": {"method": "r²SCAN", "program": "our DFT code", "energy_above_hull_meV_per_atom": 62, "magnetic_order": "none"}, "run_times": {"this_property": ["Our DFT code, r²SCAN single point with Bader charges (9 atoms, 450 k-points): 13 s on 16 vCPUs (AMD EPYC)."]}}